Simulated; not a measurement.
{"pair": "Mg–Ru", "atomic_numbers": [12, 44], "series": ["Short-range repulsion between Mg and another atom", "Short-range repulsion between Ru and another atom"], "about": "The energy of two neutral atoms as they're pushed together, over that of the separate atoms in the same method. It sets how an ion scatters and slows in plasma etching, sputtering and implantation. Each value is that of the lowest electronic state found with the nuclei at rest. A real collision can be too fast to stay in that state, and can eject electrons, and in a solid the neighbours change the last few eV.", "method": "All-electron calculations in PySCF, spin-unrestricted, with scalar relativity (spin-free X2C), Gaussian nuclei, density fitting and no spin–orbit coupling. The basis is Dyall's uncontracted all-electron triple-zeta one, to which we added even-tempered diffuse functions, and d and f functions in its gaps. It has no counterpoise correction. Of the functionals, r²SCAN is the main one, and only ωB97M-V has a term for dispersion.", "search": "At each distance r²SCAN searched the spins and the numbers of filled σ, π, δ and φ orbitals, in the like double-zeta basis, with real orbitals and the symmetry C2v. It moved one electron at a time, tried the neighbouring distances' configurations and orbitals, and tried opposite spins on the two atoms. The other methods ranked up to twelve of its configurations within 2 eV of its lowest, in that basis. Its own lowest few and each of theirs were then run in the triple-zeta basis, where each method gives its lowest. They all start from r²SCAN's orbitals, so they can miss a state that it puts higher or lacks, as where Hartree–Fock would part the two spins further, or slide into another of the same symmetry. No solution's stability was tested, so one may be a saddle point, and too high. For each free atom, up to eight within 2 eV were run in every method. A d-block atom was also run from every high-spin filling of its s and d orbitals, and of their hybrids. Under about 100 eV, Hartree–Fock then made a like search of its own for the pair, and gives the lower of its two results. MP2 and CCSD(T) weren't run on that search's states.", "correlated_methods": "CCSD(T) is unrestricted MP2 in the triple-zeta basis, plus the difference between CCSD(T) and MP2 in the double-zeta one, without its highest empty orbitals. For the pair it's the lowest over the configurations that are lowest in r²SCAN, ωB97M-V or MP2. A run with an amplitude over 0.6 has broken down, and isn't counted, for the pair or for an atom. CCSD(T) also needs the same Hartree–Fock determinant in both bases. So under 100 eV it isn't given where a jump in the difference between their MP2 correlation energies suggests otherwise, as at about 0.2% of points. MP2 and CCSD(T) correlate the outer 36 of the 56 electrons, and are given only at distances where a gap still lies between those and the rest. In MP2 tests of four heavy pairs that freeze shallow shells, that raised the repulsion by up to 4% at 20 to 110 eV, and by up to 16% at a few eV.", "formulas": "ZBL, Kr–C and Molière aren't calculations of this pair. They're the general screened Coulomb formulas that simulators of sputtering and implantation use, with the last two on Firsov's screening length, as in SDTrimSP's manual (Mutzke et al., report IPP 2019-02).", "numerical_checks": "A sample of 89 pairs was searched again, about twice as widely. Atoms with open d shells are the hardest to search, and there is one such atom in 39 of those pairs, and two in 14. Of the sample's 1845 distances, the second search was over 0.05 eV lower at 5 (at worst by 0.08 eV, for Mg–La at 2.2 Å, or 4% of its energy of 2.11 eV), and the first at 4 (at worst by 0.12 eV, for Br–Zr at 2 Å, or 7.1% of its energy of -1.67 eV). At 24 test geometries of 12 pairs, a much finer grid, exact integrals on the same density, and dropping fewer nearly dependent functions each moved r²SCAN's repulsion by at most 0.004 eV, and at most 0.7%.", "lab_check": "This sort of pair hasn't been checked against measurements, which we have only for pairs of noble gases. Pairs of noble gases missed our check against 26 curves of 14 pairs, which were fitted to the scattering of fast beams between 1954 and 1974, and mostly come from one review (Leonas, Sov. Phys. Usp. 15, 266 (1973)). At the middles of those curves, from 0.4 to 78 eV, r²SCAN's closest approach is off by a mean 5.4% (the mark was 5%, the signed mean is +3.7% and the worst 13%), CCSD(T)'s by 5.4% and the ZBL formula's by 9.7%. In its changes between pairs, of a mean 0.61 Å, r²SCAN is off by 21% (the mark was a third), with the right sign in 219 of the 222 over 0.1 Å.", "doubts": ["Some of these results are doubtful; see the notes after them."], "free_atoms_in_r²SCAN": {"Mg": {"spin": 0, "highest_filled_level_eV": -4.82}, "Ru": {"spin": 4, "highest_filled_level_eV": -4.29}}, "energies_eV": [{"distance_Å": 0.2, "r²SCAN": 9738.1, "LDA": 9720.8, "PBE0": 9735.4, "ωB97M-V": 9739.3, "Hartree–Fock": 9750.4, "ZBL": 9620.1, "Kr–C": 9506.5, "Molière": 9224.4}, {"distance_Å": 0.25, "r²SCAN": 5977.0, "LDA": 5963.4, "PBE0": 5974.8, "ωB97M-V": 5977.9, "Hartree–Fock": 5985.2, "MP2": 5978.7, "CCSD(T)": 5979.8, "ZBL": 5953.3, "Kr–C": 5935.6, "Molière": 5878.7}, {"distance_Å": 0.3, "r²SCAN": 3899.7, "LDA": 3887.9, "PBE0": 3898.1, "ωB97M-V": 3900.5, "Hartree–Fock": 3906.8, "MP2": 3900.4, "CCSD(T)": 3901.4, "ZBL": 3897.9, "Kr–C": 3921.4, "Molière": 4000.4}, {"distance_Å": 0.35, "r²SCAN": 2690.1, "LDA": 2679.3, "PBE0": 2688.8, "ωB97M-V": 2690.9, "Hartree–Fock": 2697.4, "MP2": 2690.6, "CCSD(T)": 2691.7, "ZBL": 2661.1, "Kr–C": 2696.3, "Molière": 2849.9}, {"distance_Å": 0.4, "r²SCAN": 1935.3, "LDA": 1925.5, "PBE0": 1934.3, "ωB97M-V": 1936.0, "Hartree–Fock": 1943.5, "MP2": 1935.5, "CCSD(T)": 1936.8, "ZBL": 1877.1, "Kr–C": 1910.9, "Molière": 2097.8}, {"distance_Å": 0.45, "r²SCAN": 1408.8, "LDA": 1400.8, "PBE0": 1408.0, "ωB97M-V": 1409.4, "Hartree–Fock": 1415.6, "MP2": 1408.2, "CCSD(T)": 1409.5, "ZBL": 1359.4, "Kr–C": 1387.4, "Molière": 1581.5}, {"distance_Å": 0.5, "r²SCAN": 1026.5, "LDA": 1019.8, "PBE0": 1025.8, "ωB97M-V": 1026.9, "Hartree–Fock": 1031.5, "MP2": 1025.3, "CCSD(T)": 1026.3, "ZBL": 1006.1, "Kr–C": 1027.6, "Molière": 1213.7}, {"distance_Å": 0.6, "r²SCAN": 574.5, "LDA": 569.5, "PBE0": 574.1, "ωB97M-V": 574.8, "Hartree–Fock": 577.9, "MP2": 574.3, "CCSD(T)": 574.2, "ZBL": 580.0, "Kr–C": 591.6, "Molière": 742.2}, {"distance_Å": 0.7, "r²SCAN": 346.9, "LDA": 343.2, "PBE0": 346.7, "ωB97M-V": 347.3, "Hartree–Fock": 349.3, "MP2": 346.7, "CCSD(T)": 346.9, "ZBL": 352.2, "Kr–C": 358.3, "Molière": 469.7}, {"distance_Å": 0.8, "r²SCAN": 220.6, "LDA": 216.7, "PBE0": 220.3, "ωB97M-V": 220.7, "Hartree–Fock": 224.1, "MP2": 220.5, "CCSD(T)": 220.8, "ZBL": 222.3, "Kr–C": 225.6, "Molière": 304.2}, {"distance_Å": 0.9, "r²SCAN": 141.9, "LDA": 138.4, "PBE0": 141.7, "ωB97M-V": 141.9, "Hartree–Fock": 146.3, "MP2": 141.5, "CCSD(T)": 142.1, "ZBL": 144.5, "Kr–C": 146.3, "Molière": 200.3}, {"distance_Å": 1.0, "r²SCAN": 90.94, "LDA": 87.75, "PBE0": 90.79, "ωB97M-V": 90.95, "Hartree–Fock": 95.14, "MP2": 90.42, "CCSD(T)": 91.09, "ZBL": 96.28, "Kr–C": 97.09, "Molière": 133.7}, {"distance_Å": 1.1, "r²SCAN": 57.98, "LDA": 55.17, "PBE0": 57.92, "ωB97M-V": 57.97, "Hartree–Fock": 61.87, "MP2": 57.4, "CCSD(T)": 58.06, "ZBL": 65.44, "Kr–C": 65.59, "Molière": 90.08}, {"distance_Å": 1.2, "r²SCAN": 37.12, "LDA": 34.67, "PBE0": 37.15, "ωB97M-V": 37.1, "Hartree–Fock": 40.74, "MP2": 36.57, "CCSD(T)": 37.15, "ZBL": 45.27, "Kr–C": 44.94, "Molière": 61.22}, {"distance_Å": 1.3, "r²SCAN": 24.2, "LDA": 22.03, "PBE0": 24.3, "ωB97M-V": 24.16, "Hartree–Fock": 27.55, "MP2": 23.71, "CCSD(T)": 24.19, "ZBL": 31.82, "Kr–C": 31.13, "Molière": 41.9}, {"distance_Å": 1.4, "r²SCAN": 15.59, "LDA": 14.17, "PBE0": 15.93, "ωB97M-V": 15.94, "Hartree–Fock": 18.52, "MP2": 15.6, "CCSD(T)": 15.97, "ZBL": 22.69, "Kr–C": 21.75, "Molière": 28.85}, {"distance_Å": 1.5, "r²SCAN": 9.923, "LDA": 8.717, "PBE0": 10.27, "ωB97M-V": 10.23, "Hartree–Fock": 12.67, "MP2": 9.901, "CCSD(T)": 10.27, "ZBL": 16.4, "Kr–C": 15.31, "Molière": 19.96}, {"distance_Å": 1.6, "r²SCAN": 6.219, "LDA": 5.181, "PBE0": 6.566, "ωB97M-V": 6.499, "Hartree–Fock": 8.855, "MP2": 6.204, "CCSD(T)": 6.566, "ZBL": 12.0, "Kr–C": 10.84, "Molière": 13.88}, {"distance_Å": 1.8, "r²SCAN": 2.081, "LDA": 1.042, "PBE0": 2.419, "ωB97M-V": 2.3, "Hartree–Fock": 4.594, "MP2": 1.975, "CCSD(T)": 2.417, "ZBL": 6.642, "Kr–C": 5.514, "Molière": 6.781}, {"distance_Å": 2.0, "r²SCAN": 0.23, "LDA": -0.785, "PBE0": 0.543, "ωB97M-V": 0.34, "Hartree–Fock": 2.215, "MP2": 0.156, "CCSD(T)": 0.498, "ZBL": 3.821, "Kr–C": 2.845, "Molière": 3.355}, {"distance_Å": 2.2, "r²SCAN": -0.481, "LDA": -1.406, "PBE0": -0.207, "ωB97M-V": -0.38, "Hartree–Fock": 0.983, "MP2": -0.429, "CCSD(T)": -0.186, "ZBL": 2.269, "Kr–C": 1.484, "Molière": 1.677}, {"distance_Å": 2.4, "r²SCAN": -0.928, "LDA": -1.391, "PBE0": -0.618, "ωB97M-V": -0.546, "Hartree–Fock": 0.384, "MP2": -0.7, "CCSD(T)": -0.605, "ZBL": 1.383, "Kr–C": 0.781, "Molière": 0.845}], "closest_approach": {"about": "The turning point of a head-on collision with that energy in the centre-of-mass frame, by interpolating each method's energies.", "values": [{"energy_eV": 1, "distance_Å": {"r²SCAN": 1.894, "LDA": 1.803, "PBE0": 1.932, "ωB97M-V": 1.91, "Hartree–Fock": 2.196, "MP2": 1.882, "CCSD(T)": 1.926, "ZBL": 2.536, "Kr–C": 2.323, "Molière": 2.351}, "formulas'_errors_in_%_of_r²SCAN's_distance": {"ZBL": 33.8, "Kr–C": 22.6, "Molière": 24.1}, "of_the_methods_but_Hartree–Fock": {"spread_in_%_of_r²SCAN's_distance": 6.8, "against_ZBL": "all stop the atoms closer together"}}, {"energy_eV": 3, "distance_Å": {"r²SCAN": 1.739, "LDA": 1.686, "PBE0": 1.76, "ωB97M-V": 1.754, "Hartree–Fock": 1.919, "MP2": 1.734, "CCSD(T)": 1.761, "ZBL": 2.091, "Kr–C": 1.984, "Molière": 2.032}, "formulas'_errors_in_%_of_r²SCAN's_distance": {"ZBL": 20.3, "Kr–C": 14.1, "Molière": 16.8}, "of_the_methods_but_Hartree–Fock": {"spread_in_%_of_r²SCAN's_distance": 4.3, "against_ZBL": "all stop the atoms closer together"}}, {"energy_eV": 10, "distance_Å": {"r²SCAN": 1.498, "LDA": 1.472, "PBE0": 1.506, "ωB97M-V": 1.505, "Hartree–Fock": 1.565, "MP2": 1.498, "CCSD(T)": 1.506, "ZBL": 1.66, "Kr–C": 1.624, "Molière": 1.691}, "formulas'_errors_in_%_of_r²SCAN's_distance": {"ZBL": 10.8, "Kr–C": 8.4, "Molière": 12.9}, "of_the_methods_but_Hartree–Fock": {"spread_in_%_of_r²SCAN's_distance": 2.2, "against_ZBL": "all stop the atoms closer together"}}, {"energy_eV": 30, "distance_Å": {"r²SCAN": 1.25, "LDA": 1.232, "PBE0": 1.25, "ωB97M-V": 1.249, "Hartree–Fock": 1.278, "MP2": 1.245, "CCSD(T)": 1.249, "ZBL": 1.317, "Kr–C": 1.31, "Molière": 1.389}, "formulas'_errors_in_%_of_r²SCAN's_distance": {"ZBL": 5.4, "Kr–C": 4.8, "Molière": 11.2}, "of_the_methods_but_Hartree–Fock": {"spread_in_%_of_r²SCAN's_distance": 1.5, "against_ZBL": "all stop the atoms closer together"}}, {"energy_eV": 100, "distance_Å": {"r²SCAN": 0.979, "LDA": 0.971, "PBE0": 0.978, "ωB97M-V": 0.979, "Hartree–Fock": 0.988, "MP2": 0.978, "CCSD(T)": 0.979, "ZBL": 0.99, "Kr–C": 0.993, "Molière": 1.073}, "formulas'_errors_in_%_of_r²SCAN's_distance": {"ZBL": 1.2, "Kr–C": 1.4, "Molière": 9.7}, "of_the_methods_but_Hartree–Fock": {"spread_in_%_of_r²SCAN's_distance": 0.8, "against_ZBL": "all stop the atoms closer together"}}, {"energy_eV": 300, "distance_Å": {"r²SCAN": 0.731, "LDA": 0.729, "PBE0": 0.731, "ωB97M-V": 0.731, "Hartree–Fock": 0.733, "MP2": 0.731, "CCSD(T)": 0.731, "ZBL": 0.734, "Kr–C": 0.738, "Molière": 0.803}, "formulas'_errors_in_%_of_r²SCAN's_distance": {"ZBL": 0.4, "Kr–C": 0.9, "Molière": 9.8}, "of_the_methods_but_Hartree–Fock": {"spread_in_%_of_r²SCAN's_distance": 0.4, "against_ZBL": "all stop the atoms closer together"}}, {"energy_eV": 1000, "distance_Å": {"r²SCAN": 0.504, "LDA": 0.503, "PBE0": 0.504, "ωB97M-V": 0.504, "Hartree–Fock": 0.505, "MP2": 0.504, "CCSD(T)": 0.504, "ZBL": 0.501, "Kr–C": 0.505, "Molière": 0.538}, "formulas'_errors_in_%_of_r²SCAN's_distance": {"ZBL": -0.6, "Kr–C": 0.1, "Molière": 6.8}, "of_the_methods_but_Hartree–Fock": {"spread_in_%_of_r²SCAN's_distance": 0.2, "against_ZBL": "all stop the atoms farther apart"}}, {"energy_eV": 3000, "distance_Å": {"r²SCAN": 0.3346, "LDA": 0.3341, "PBE0": 0.3346, "ωB97M-V": 0.3347, "Hartree–Fock": 0.335, "MP2": 0.3347, "CCSD(T)": 0.3347, "ZBL": 0.3338, "Kr–C": 0.3353, "Molière": 0.3421}, "formulas'_errors_in_%_of_r²SCAN's_distance": {"ZBL": -0.3, "Kr–C": 0.2, "Molière": 2.2}, "of_the_methods_but_Hartree–Fock": {"spread_in_%_of_r²SCAN's_distance": 0.2, "against_ZBL": "all stop the atoms farther apart"}}]}, "momentum_transfer_cross_section": {"about": "The classical scattering integral of 1 − cos θ over the impact area, at that energy in the centre-of-mass frame, by our own quadrature. A calculated curve counts only where it's positive, so the pair's attraction is left out. The nuclear stopping is the energy that the moving atom loses to one at rest, integrated over the impact area, and so is that area times half its loss in a head-on collision. It's for the elements' mean masses, and leaves out electronic stopping.", "values": [{"energy_eV": 100, "area_Å²": {"r²SCAN": 3.53, "LDA": 3.47, "PBE0": 3.52, "ωB97M-V": 3.52, "Hartree–Fock": 3.6, "MP2": 3.51, "CCSD(T)": 3.52, "ZBL": 3.68, "Kr–C": 3.69, "Molière": 4.26}, "formulas'_errors_in_%_of_r²SCAN's_area": {"ZBL": 4.4, "Kr–C": 4.8, "Molière": 20.9}, "nuclear_stopping": {"Mg on Ru": {"energy_in_the_laboratory_eV": 124, "eV_Å²": {"r²SCAN": 137.0, "ZBL": 143.0}}, "Ru on Mg": {"energy_in_the_laboratory_eV": 516, "eV_Å²": {"r²SCAN": 569.0, "ZBL": 593.0}}}}, {"energy_eV": 300, "area_Å²": {"r²SCAN": 2.09, "LDA": 2.07, "PBE0": 2.09, "ωB97M-V": 2.09, "Hartree–Fock": 2.11, "MP2": 2.09, "CCSD(T)": 2.09, "ZBL": 2.09, "Kr–C": 2.11, "Molière": 2.5}, "formulas'_errors_in_%_of_r²SCAN's_area": {"ZBL": 0.1, "Kr–C": 1.1, "Molière": 19.7}, "nuclear_stopping": {"Mg on Ru": {"energy_in_the_laboratory_eV": 372, "eV_Å²": {"r²SCAN": 243.0, "ZBL": 243.0}}, "Ru on Mg": {"energy_in_the_laboratory_eV": 1548, "eV_Å²": {"r²SCAN": 1010.0, "ZBL": 1010.0}}}}, {"energy_eV": 1000, "area_Å²": {"r²SCAN": 1.02, "LDA": 1.02, "PBE0": 1.02, "ωB97M-V": 1.02, "Hartree–Fock": 1.03, "MP2": 1.02, "CCSD(T)": 1.02, "ZBL": 1.02, "Kr–C": 1.04, "Molière": 1.21}, "formulas'_errors_in_%_of_r²SCAN's_area": {"ZBL": -0.3, "Kr–C": 1.1, "Molière": 18.1}, "nuclear_stopping": {"Mg on Ru": {"energy_in_the_laboratory_eV": 1240, "eV_Å²": {"r²SCAN": 397.0, "ZBL": 396.0}}, "Ru on Mg": {"energy_in_the_laboratory_eV": 5158, "eV_Å²": {"r²SCAN": 1650.0, "ZBL": 1650.0}}}}, {"energy_eV": 3000, "area_Å²": {"r²SCAN": 0.487, "LDA": 0.486, "PBE0": 0.487, "ωB97M-V": 0.487, "Hartree–Fock": 0.488, "MP2": 0.487, "CCSD(T)": 0.487, "ZBL": 0.478, "Kr–C": 0.485, "Molière": 0.53}, "formulas'_errors_in_%_of_r²SCAN's_area": {"ZBL": -1.8, "Kr–C": -0.5, "Molière": 8.7}, "nuclear_stopping": {"Mg on Ru": {"energy_in_the_laboratory_eV": 3721, "eV_Å²": {"r²SCAN": 567.0, "ZBL": 556.0}}, "Ru on Mg": {"energy_in_the_laboratory_eV": 15475, "eV_Å²": {"r²SCAN": 2360.0, "ZBL": 2310.0}}}}]}, "electronic_states": {"about": "In r²SCAN. The screening is the energy as a share of the bare nuclei's repulsion. The spin is the excess of electrons with one spin over those with the other, or 2S. Where S² is well over S(S + 1), the determinant mixes several spin states, and its spin needn't be the true ground state's. Other methods' spins are given where their lowest configuration's differs. A dipole is positive if the second atom's end is. The next configuration's energy is over the lowest's, and is given only where one that was run lies within 1 eV. It has to differ in its numbers of σ, π, δ or φ electrons, or of doubly filled orbitals.", "values": [{"distance_Å": 0.2, "screening": 0.256, "electrons": "23 σ, 25 π, 8 δ", "spin": 2, "S²": 2.0, "highest_filled_level_eV": -3.65, "dipole_D": -1.05, "spin_in_other_methods": {"LDA": 0, "ωB97M-V": 0}, "next_configuration_eV": 0.3, "starts_tried": 11}, {"distance_Å": 0.25, "screening": 0.197, "electrons": "23 σ, 25 π, 8 δ", "spin": 2, "S²": 2.0, "highest_filled_level_eV": -3.51, "dipole_D": -1.53, "spin_in_other_methods": {"LDA": 0, "ωB97M-V": 0, "MP2": 0, "CCSD(T)": 0}, "next_configuration_eV": 0.24, "starts_tried": 12}, {"distance_Å": 0.3, "screening": 0.154, "electrons": "23 σ, 25 π, 8 δ", "spin": 2, "S²": 2.0, "highest_filled_level_eV": -3.42, "dipole_D": -1.76, "spin_in_other_methods": {"LDA": 0, "PBE0": 0, "ωB97M-V": 0, "MP2": 0, "CCSD(T)": 0}, "next_configuration_eV": 0.08, "starts_tried": 12}, {"distance_Å": 0.35, "screening": 0.124, "electrons": "24 σ, 24 π, 8 δ", "spin": 0, "S²": 0.0, "highest_filled_level_eV": -3.66, "dipole_D": -4.48, "spin_in_other_methods": {"Hartree–Fock": 2}, "next_configuration_eV": 0.12, "starts_tried": 11}, {"distance_Å": 0.4, "screening": 0.102, "electrons": "24 σ, 24 π, 8 δ", "spin": 0, "S²": 0.0, "highest_filled_level_eV": -3.77, "dipole_D": -4.72, "spin_in_other_methods": {"Hartree–Fock": 2}, "next_configuration_eV": 0.42, "starts_tried": 8}, {"distance_Å": 0.45, "screening": 0.0834, "electrons": "24 σ, 24 π, 8 δ", "spin": 0, "S²": 0.0, "highest_filled_level_eV": -5.45, "dipole_D": 1.55, "starts_tried": 10}, {"distance_Å": 0.5, "screening": 0.0675, "electrons": "24 σ, 24 π, 8 δ", "spin": 0, "S²": 0.0, "highest_filled_level_eV": -5.39, "dipole_D": 3.6, "starts_tried": 13}, {"distance_Å": 0.6, "screening": 0.0453, "electrons": "24 σ, 24 π, 8 δ", "spin": 0, "S²": 0.62, "highest_filled_level_eV": -4.84, "dipole_D": 3.5, "spin_in_other_methods": {"MP2": 2}, "next_configuration_eV": 0.73, "starts_tried": 16}, {"distance_Å": 0.7, "screening": 0.0319, "electrons": "24 σ, 24 π, 8 δ", "spin": 0, "S²": 2.19, "highest_filled_level_eV": -5.36, "dipole_D": 1.37, "spin_in_other_methods": {"LDA": 4, "PBE0": 4, "ωB97M-V": 4, "MP2": 4, "CCSD(T)": 4}, "starts_tried": 21}, {"distance_Å": 0.8, "screening": 0.0232, "electrons": "24 σ, 24 π, 8 δ", "spin": 2, "S²": 2.02, "highest_filled_level_eV": -4.12, "dipole_D": 0.66, "spin_in_other_methods": {"LDA": 0}, "next_configuration_eV": 0.13, "starts_tried": 20}, {"distance_Å": 0.9, "screening": 0.0168, "electrons": "24 σ, 24 π, 8 δ", "spin": 0, "S²": 0.0, "highest_filled_level_eV": -3.56, "dipole_D": -1.18, "starts_tried": 13}, {"distance_Å": 1.0, "screening": 0.012, "electrons": "24 σ, 24 π, 8 δ", "spin": 0, "S²": 0.0, "highest_filled_level_eV": -4.41, "dipole_D": -1.0, "starts_tried": 14}, {"distance_Å": 1.1, "screening": 0.00839, "electrons": "24 σ, 24 π, 8 δ", "spin": 0, "S²": 0.0, "highest_filled_level_eV": -4.38, "dipole_D": -0.87, "starts_tried": 15}, {"distance_Å": 1.2, "screening": 0.00586, "electrons": "24 σ, 24 π, 8 δ", "spin": 0, "S²": 0.0, "highest_filled_level_eV": -3.97, "dipole_D": -0.73, "starts_tried": 15}, {"distance_Å": 1.3, "screening": 0.00414, "electrons": "24 σ, 24 π, 8 δ", "spin": 0, "S²": 0.0, "highest_filled_level_eV": -3.75, "dipole_D": -0.57, "spin_in_other_methods": {"Hartree–Fock": 2}, "next_configuration_eV": 0.23, "starts_tried": 16}, {"distance_Å": 1.4, "screening": 0.00287, "electrons": "25 σ, 24 π, 7 δ", "spin": 2, "S²": 2.02, "highest_filled_level_eV": -4.4, "dipole_D": 0.28, "next_configuration_eV": 0.7, "starts_tried": 15}, {"distance_Å": 1.5, "screening": 0.00196, "electrons": "25 σ, 24 π, 7 δ", "spin": 2, "S²": 2.01, "highest_filled_level_eV": -4.27, "dipole_D": -0.08, "starts_tried": 15}, {"distance_Å": 1.6, "screening": 0.00131, "electrons": "25 σ, 24 π, 7 δ", "spin": 2, "S²": 2.03, "highest_filled_level_eV": -4.05, "dipole_D": -0.13, "next_configuration_eV": 0.8, "starts_tried": 16}, {"distance_Å": 1.8, "screening": 0.000493, "electrons": "25 σ, 24 π, 7 δ", "spin": 2, "S²": 2.06, "highest_filled_level_eV": -3.62, "dipole_D": -0.35, "spin_in_other_methods": {"Hartree–Fock": 4}, "next_configuration_eV": 0.37, "starts_tried": 20}, {"distance_Å": 2.0, "screening": 6.06e-05, "electrons": "25 σ, 24 π, 7 δ", "spin": 2, "S²": 2.06, "highest_filled_level_eV": -3.29, "dipole_D": -0.68, "spin_in_other_methods": {"Hartree–Fock": 4}, "next_configuration_eV": 0.2, "starts_tried": 21}, {"distance_Å": 2.2, "screening": -0.000139, "electrons": "25 σ, 24 π, 7 δ", "spin": 2, "S²": 2.06, "highest_filled_level_eV": -3.1, "dipole_D": -0.91, "spin_in_other_methods": {"Hartree–Fock": 4}, "next_configuration_eV": 0.0, "starts_tried": 23}, {"distance_Å": 2.4, "screening": -0.000293, "electrons": "26 σ, 24 π, 6 δ", "spin": 4, "S²": 6.08, "highest_filled_level_eV": -3.94, "dipole_D": -0.24, "spin_in_other_methods": {"LDA": 2, "ωB97M-V": 2}, "next_configuration_eV": 0.23, "starts_tried": 23}]}, "convergence_with_the_basis": [{"distance_Å": 0.35, "r²SCAN_eV": {"double_zeta": 2717.9, "triple_zeta": 2690.1, "quadruple_zeta": 2687.7}, "triple_over_quadruple_in_%": 0.1}, {"distance_Å": 0.7, "r²SCAN_eV": {"double_zeta": 349.9, "triple_zeta": 346.9, "quadruple_zeta": 346.3}, "triple_over_quadruple_in_%": 0.2}, {"distance_Å": 1.3, "r²SCAN_eV": {"double_zeta": 24.61, "triple_zeta": 24.2, "quadruple_zeta": 24.17}, "triple_over_quadruple_in_%": 0.1}, {"distance_Å": 1.8, "r²SCAN_eV": {"double_zeta": 2.15, "triple_zeta": 2.081, "quadruple_zeta": 2.072}, "triple_over_quadruple_in_%": 0.4}], "against_VASP": {"about": "How close VASP's PAW files can come. These are other runs than those above: r²SCAN without spin and with Fermi smearing of 0.3 eV, for the pair and its atoms, so that both codes treat spin and occupations alike. The values are free energies. VASP had its PBE-made files, a cubic box of 11 Å and the stated cutoff. Its error is against PySCF with all electrons, and includes those of its frozen cores, its overlapping spheres, its cutoff and its box, and that of PySCF's basis. The box's reached 3.5% in tests with Cs, at 3 eV. VASP's error is given as a percentage only where the all-electron repulsion is over 3 eV. A null is a run that didn't converge or finish, as VASP's may not where its spheres overlap far.", "values": [{"distance_Å": 0.8, "all_electrons_eV": 218.8, "VASP_eV": {"Mg and Ru at 400 eV": 51.07, "Mg_pv and Ru_pv at 500 eV": 230.6, "Mg_sv_GW and Ru_sv_GW at 900 eV": 265.1}, "error_in_%": {"Mg and Ru at 400 eV": -76.7, "Mg_pv and Ru_pv at 500 eV": 5.4, "Mg_sv_GW and Ru_sv_GW at 900 eV": 21.1}}, {"distance_Å": 0.9, "all_electrons_eV": 140.4, "VASP_eV": {"Mg and Ru at 400 eV": 35.9, "Mg_pv and Ru_pv at 500 eV": 135.9, "Mg_sv_GW and Ru_sv_GW at 900 eV": 156.8}, "error_in_%": {"Mg and Ru at 400 eV": -74.4, "Mg_pv and Ru_pv at 500 eV": -3.2, "Mg_sv_GW and Ru_sv_GW at 900 eV": 11.7}}, {"distance_Å": 1.0, "all_electrons_eV": 89.51, "VASP_eV": {"Mg and Ru at 400 eV": 25.74, "Mg_pv and Ru_pv at 500 eV": 79.77, "Mg_sv_GW and Ru_sv_GW at 900 eV": 94.91}, "error_in_%": {"Mg and Ru at 400 eV": -71.2, "Mg_pv and Ru_pv at 500 eV": -10.9, "Mg_sv_GW and Ru_sv_GW at 900 eV": 6.0}}, {"distance_Å": 1.1, "all_electrons_eV": 56.55, "VASP_eV": {"Mg and Ru at 400 eV": 18.91, "Mg_pv and Ru_pv at 500 eV": 48.11, "Mg_sv_GW and Ru_sv_GW at 900 eV": 58.6}, "error_in_%": {"Mg and Ru at 400 eV": -66.6, "Mg_pv and Ru_pv at 500 eV": -14.9, "Mg_sv_GW and Ru_sv_GW at 900 eV": 3.6}}, {"distance_Å": 1.2, "all_electrons_eV": 35.65, "VASP_eV": {"Mg and Ru at 400 eV": 14.3, "Mg_pv and Ru_pv at 500 eV": 30.48, "Mg_sv_GW and Ru_sv_GW at 900 eV": 36.59}, "error_in_%": {"Mg and Ru at 400 eV": -59.9, "Mg_pv and Ru_pv at 500 eV": -14.5, "Mg_sv_GW and Ru_sv_GW at 900 eV": 2.6}}, {"distance_Å": 1.3, "all_electrons_eV": 22.6, "VASP_eV": {"Mg and Ru at 400 eV": 10.99, "Mg_pv and Ru_pv at 500 eV": 20.3, "Mg_sv_GW and Ru_sv_GW at 900 eV": 23.05}, "error_in_%": {"Mg and Ru at 400 eV": -51.4, "Mg_pv and Ru_pv at 500 eV": -10.2, "Mg_sv_GW and Ru_sv_GW at 900 eV": 2.0}}, {"distance_Å": 1.4, "all_electrons_eV": 14.39, "VASP_eV": {"Mg and Ru at 400 eV": 8.318, "Mg_pv and Ru_pv at 500 eV": 13.84, "Mg_sv_GW and Ru_sv_GW at 900 eV": 14.6}, "error_in_%": {"Mg and Ru at 400 eV": -42.2, "Mg_pv and Ru_pv at 500 eV": -3.8, "Mg_sv_GW and Ru_sv_GW at 900 eV": 1.5}}, {"distance_Å": 1.5, "all_electrons_eV": 9.041, "VASP_eV": {"Mg and Ru at 400 eV": 6.002, "Mg_pv and Ru_pv at 500 eV": 9.272, "Mg_sv_GW and Ru_sv_GW at 900 eV": 9.152}, "error_in_%": {"Mg and Ru at 400 eV": -33.6, "Mg_pv and Ru_pv at 500 eV": 2.6, "Mg_sv_GW and Ru_sv_GW at 900 eV": 1.2}}, {"distance_Å": 1.6, "all_electrons_eV": 5.425, "VASP_eV": {"Mg and Ru at 400 eV": 3.971, "Mg_pv and Ru_pv at 500 eV": 5.812, "Mg_sv_GW and Ru_sv_GW at 900 eV": 5.484}, "error_in_%": {"Mg and Ru at 400 eV": -26.8, "Mg_pv and Ru_pv at 500 eV": 7.1, "Mg_sv_GW and Ru_sv_GW at 900 eV": 1.1}}, {"distance_Å": 1.8, "all_electrons_eV": 1.178, "VASP_eV": {"Mg and Ru at 400 eV": 0.883, "Mg_pv and Ru_pv at 500 eV": 1.337, "Mg_sv_GW and Ru_sv_GW at 900 eV": 1.195}}, {"distance_Å": 2.0, "all_electrons_eV": -0.766, "VASP_eV": {"Mg and Ru at 400 eV": -0.819, "Mg_pv and Ru_pv at 500 eV": -0.72, "Mg_sv_GW and Ru_sv_GW at 900 eV": -0.761}}]}, "notes_on_the_results": {"doubts": ["At 0.6, 2 Å a coupled-cluster amplitude is over 0.25, so one determinant describes the pair poorly, and MP2 and CCSD(T) are less sure there."]}, "run_times": ["a free atom's levels in PySCF, in r²SCAN and then Hartree–Fock, to choose its frozen core, 2 runs (1 atoms): 2 to 31 s each on 16 vCPUs (AMD EPYC).", "all-electron runs of a free atom in PySCF: a search of its configurations in r²SCAN, and then LDA, PBE0, ωB97M-V, Hartree–Fock, MP2 and CCSD(T), 2 runs (1 atoms): 10 to 191 s each on 16 vCPUs (AMD EPYC).", "all-electron runs of the pair at each distance in PySCF: a search of its configurations in r²SCAN, and then LDA, PBE0, ωB97M-V, Hartree–Fock, MP2 and CCSD(T) (2 atoms): 5,462 s on 32 vCPUs (AMD EPYC).", "a search of the pair's configurations, in all-electron Hartree–Fock in PySCF (2 atoms): 1,350 s on 16 vCPUs (AMD EPYC).", "all-electron runs of a free atom in PySCF, from each high-spin filling of its s and d orbitals: r²SCAN, LDA, PBE0, ωB97M-V, Hartree–Fock, MP2 and CCSD(T) (1 atoms): 542 s on 16 vCPUs (AMD EPYC).", "all-electron r²SCAN single points without spin in PySCF, of the pair and its atoms (2 atoms): 110 s on 16 vCPUs (AMD EPYC)."]}